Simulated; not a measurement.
{"formula": "Ag2NiNpO6", "space_group": "R-3", "property": "orbital make-up of the electronic states", "method": {"name": "r²SCAN+U (U = 2.4 eV on Ni and 1 eV on Np), with Löwdin's projections of the states", "program": "dft", "known_error": "We haven't tested it with a U on an f shell, and without a U another choice of orbitals often changes a share by 10 to 60% of itself, and typically moves a centre by 0.1 eV, or by 0.3 for an early metal's d and 0.7 for a metal's p."}, "notes": ["The DFT code projects the states on free atoms' orbitals, made orthogonal by Löwdin's method, and our own script averages over energy, so counts and shares are approximate.", "A shell's centre is the mean energy of the middle 80% of its filled states, over all its element's atoms, and its marks are the means around their 10% and 90% points. Its count includes its share of the bonds, so a formally empty shell has one too.", "What a shell has below the lowest energy that is counted, as in the 2s bands of N, O and F, is left out, so its count can be short.", "Energies are from the Fermi level, and states are counted down to −12 eV. A shell may have gaps between its marks, so its centre is a mean and needn't be a level. Weight in a distant band can pull a mark far out, and the centre too.", "The U lowers the filled states of the shell that it acts on and raises the empty ones, so these figures depend on its size.", "In reality the 5f states of Np are much changed by spin–orbit coupling and by correlation, which are left out, so their figures are only a rough guide.", "Densities of states are of both spins, and are converged to about 5%, except beside narrow peaks and in dips. Those at the Fermi level are averaged over about 0.1 eV, so beside a steep edge they take in its tail.", "The rest of the states lies in shells that aren't named, such as most elements' outer s, or in no orbital, as between the atoms. Most metals' empty p shells aren't projected on, so their neighbours' counts and shares take in part of that weight.", "The d shell of Np is wide enough to take in part of the neighbours' states, so its weight in the filled states and at the Fermi level can be too high.", "The remaining notes are on the crystal's structure and ground state.", "The ground state's moments on neptunium are the spins alone, without the orbital moments that spin–orbit coupling brings. The real moments on neptunium, and their order, may be quite different, or they may vanish.", "r²SCAN+U can choose the wrong magnetic order, or give one to a crystal that really has none."], "caution": "The crystal's structure or ground state is in some doubt; see the notes after the results.", "structure": {"cell": {"a": 5.504, "c": 13.892}, "sites": [["Ag", "6c", 0, 0, 0.2509], ["Ni", "3a", 0, 0, 0], ["Np", "3b", 0, 0, 0.5], ["O", "18f", 0.0026, 0.4101, 0.2505]], "relaxed_in": "r²SCAN+U (U = 2.4 eV on Ni and 1 eV on Np)", "starting_structure": "a calculated one from the Alexandria database"}, "values": {"filled_shells": {"Ag 4d": {"electrons_per_atom": 9.7, "centre_eV": -2.05, "lower_mark_eV": -4.0, "upper_mark_eV": -0.6}, "Ni 3d": {"electrons_per_atom": 8.1, "centre_eV": -3.03, "lower_mark_eV": -5.4, "upper_mark_eV": -1.2}, "Np 6d": {"electrons_per_atom": 1.8, "centre_eV": -4.29, "lower_mark_eV": -5.6, "upper_mark_eV": -1.6}, "Np 5f": {"electrons_per_atom": 3.5, "centre_eV": -2.41, "lower_mark_eV": -4.4, "upper_mark_eV": -0.7}, "O 2p": {"electrons_per_atom": 4.7, "centre_eV": -3.03, "lower_mark_eV": -5.2, "upper_mark_eV": -0.6}}, "states_at_the_fermi_level_per_eV_per_atom": 0.45, "mean_states_per_eV_per_atom_in_ranges_from_the_fermi_level": {"−1.5 to 0 eV": 1.14, "−0.3 to 0 eV": 0.76, "0 to 0.3 eV": 0.33, "0 to 1.5 eV": 0.22}, "shares_at_the_fermi_level_percent": {"O 2p": 60, "Ag 4d": 27, "Np 5f": 5, "Ni 3d": 4, "the rest": 3}, "states_at_the_fermi_level_per_eV_per_atom_of_its_element": {"Ag 4d": 0.61, "Ni 3d": 0.19, "Np 6d": 0.015, "Np 5f": 0.23, "O 2p": 0.45}}, "ground_state": {"method": "r²SCAN+U", "program": "dft", "energy_above_hull_meV_per_atom": 130, "magnetic_order": "ferromagnetic"}, "notes_on_the_results": {"notes": ["Within 1.5 eV of the Fermi level the density of states, per eV and atom and averaged over about 0.1 eV, is highest (1.44) at −1.30 eV. Unaveraged, it is under 0.002, as in a gap or a very light band, from about +0.37 to +0.82 eV.", "The remaining notes are on the crystal's structure and ground state.", "The electrons with a U may settle in several states, and this is the lowest that a search found in this cell.", "The crystal comes out as a metal with its U, which suits insulators: a U favours moments, and an order of charges or orbitals that would open a gap can be missed."]}, "run_times": {"this_property": ["r²SCAN+U single point with density of states (10 atoms, 8×8×8 k-mesh, 15×15×15 k-mesh for the density of states, spin-polarised): 73 s on 16 vCPUs (Intel Xeon)."]}}